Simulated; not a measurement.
{"material": "amorphous Ta₂O₅ on InP", "family": "amorphous insulators on silicon, germanium and other cubic channels", "design": {"channel": "InP", "host": "Ta", "guest": "Ta", "share": 0.1, "nitrogen": 0}, "what": "one periodic stack of amorphous Ta₂O₅ and InP(001), with two interfaces", "formula": "In48Ta38O107P40", "method": "A stack is periodic, with two abrupt interfaces on InP(001), and has no native oxide, interlayer, hydrogen or fixed charge. Both of the channel's faces end in In. The insulator has just enough extra anions to take the electrons of the faces' cut bonds. The insulator was melted and quenched between the faces by the learned potential PET-MAD, with every mass set to 25 u, under restraints that keep the channel whole, its back bonds free of anions, the anions apart and the film unpolarised. Then r²SCAN relaxed it for up to about eight steps at one k-point, with the channel's inner planes held, and lined up the two sides by the potentials at their atoms. The insulator's edges are medians over 6 cells of the glass alone, which PET-MAD quenched and r²SCAN relaxed. They are from PBE0 with 1/ε∞ of exact exchange, in one snapshot of PET-MAD's zero-point and 300 K vibrations. The channel's edges are HSE06's at r²SCAN's lattice, with the valence edge raised as spin–orbit coupling raises r²SCAN's. The code is our DFT code, but for the channel's lattice and spin–orbit shift and the glass's ε∞, which are VASP's.", "check_against_measurements": {"summary": "This method failed its check, against internal photoemission from one group on 12 channels and photoemission from seven groups on silicon. Between channels, a change in the insulator's conduction edge over the channel's valence edge was 0.68 eV off (root mean square), where 0.5 was allowed and predicting no change gives 0.70. A change of insulator was 0.69 eV off for electrons, against 0.64, and 0.87 for holes, against 0.92. Without silica, both were about twice as far off as predicting no change. Against internal photoemission, the conduction edges of insulators other than silica lay 0.5 eV too low on silicon, on average, and 0.5 eV too high on germanium. Barriers for holes were 0.7 eV too high on average, and Al₂O₃'s and HfO₂'s on silicon 0.9 to 2.3 eV too high. Nine of the alloy channels weren't compared, SiGe among them. The channel's gap, which the barrier for electrons subtracts, is unchecked, as are the density, the permittivity and the bonds.", "properties": {}}, "caveats": ["The potential feels no long-range field, and it sets where the ions near the interface end up, and so the interface's dipole. Melting eight pairs again in r²SCAN moved their mean barriers by up to 0.7 eV, and the standard errors leave that out.", "A stack has a gap if r²SCAN gives it over 0.3 eV at its one k-point. The others are averaged in, and the mean is unsound if they are the majority.", "By our own rule, a cell is partly crystallised if its cations' strongest Bragg peak is over half a perfect crystal's. Glassy ones have 0.15 to 0.4 of it, and some lie between.", "The hybrid's gaps of these glasses can miss those of real films by about 2 eV either way. Silica's is 9.9 eV against a measured 8.9 (Afanas'ev and Stesmans, 2000)."], "this_stack": {"electron_barrier_ev": 1.815, "hole_barrier_ev": 2.535, "r2scan_gap_at_one_k_point_ev": 1.834}, "mean_of_all_stacks": {"electron_barrier_ev": 1.889, "hole_barrier_ev": 2.46, "percent_with_a_gap": 100.0}, "partly_crystallised": false, "strongest_bragg_peak_of_the_cations": 0.218, "mean_atom_of_the_channel_faces": {"bonds_to_insulator_anions": 2.75, "bonds_to_insulator_cations": 0.0, "bonds_along_the_face": 0.0, "share_with_under_four_bonds": 0.0}, "largest_force_left_ev_angstrom": 0.331, "quench_ps": 13.8, "structure_from_learned_potential": {"lattice_angstrom": [[11.81, 0.0, 0.0], [0.0, 11.81, 0.0], [0.0, 0.0, 34.547]], "sites_fractional": [["In", 0.0042, 0.9767, 0.4184], ["In", 0.2564, 0.2874, 0.4238], ["In", 0.0544, 0.5184, 0.4438], ["In", 0.2389, 0.7684, 0.4253], ["In", 0.4839, 0.9991, 0.4243], ["In", 0.7289, 0.2352, 0.4242], ["In", 0.5228, 0.5233, 0.4351], ["In", 0.7573, 0.7506, 0.4235], ["P", 0.1187, 0.3966, 0.3848], ["P", 0.3709, 0.1369, 0.3814], ["P", 0.1302, 0.8714, 0.3732], ["P", 0.3769, 0.6292, 0.3904], ["P", 0.6284, 0.3882, 0.3863], ["P", 0.8764, 0.1231, 0.3866], ["P", 0.6218, 0.8773, 0.3849], ["P", 0.8889, 0.6171, 0.3888], ["In", 0.0011, 0.2537, 0.3429], ["In", 0.2581, 0.0088, 0.3391], ["In", 0.9916, 0.7407, 0.3406], ["In", 0.257, 0.5087, 0.3423], ["In", 0.5049, 0.257, 0.3426], ["In", 0.7486, 0.9996, 0.3416], ["In", 0.4978, 0.7494, 0.3428], ["In", 0.7586, 0.5061, 0.3434], ["P", 0.125, 0.125, 0.2991], ["P", 0.375, 0.375, 0.2991], ["P", 0.125, 0.625, 0.2991], ["P", 0.375, 0.875, 0.2991], ["P", 0.625, 0.125, 0.2991], ["P", 0.875, 0.375, 0.2991], ["P", 0.625, 0.625, 0.2991], ["P", 0.875, 0.875, 0.2991], ["In", 0.0, 0.0, 0.2564], ["In", 0.25, 0.25, 0.2564], ["In", 0.0, 0.5, 0.2564], ["In", 0.25, 0.75, 0.2564], ["In", 0.5, 0.0, 0.2564], ["In", 0.75, 0.25, 0.2564], ["In", 0.5, 0.5, 0.2564], ["In", 0.75, 0.75, 0.2564], ["P", 0.125, 0.375, 0.2137], ["P", 0.375, 0.125, 0.2137], ["P", 0.125, 0.875, 0.2137], ["P", 0.375, 0.625, 0.2137], ["P", 0.625, 0.375, 0.2137], ["P", 0.875, 0.125, 0.2137], ["P", 0.625, 0.875, 0.2137], ["P", 0.875, 0.625, 0.2137], ["In", 0.0, 0.25, 0.1709], ["In", 0.25, 0.0, 0.1709], ["In", 0.0, 0.75, 0.1709], ["In", 0.25, 0.5, 0.1709], ["In", 0.5, 0.25, 0.1709], ["In", 0.75, 0.0, 0.1709], ["In", 0.5, 0.75, 0.1709], ["In", 0.75, 0.5, 0.1709], ["P", 0.125, 0.125, 0.1282], ["P", 0.375, 0.375, 0.1282], ["P", 0.125, 0.625, 0.1282], ["P", 0.375, 0.875, 0.1282], ["P", 0.625, 0.125, 0.1282], ["P", 0.875, 0.375, 0.1282], ["P", 0.625, 0.625, 0.1282], ["P", 0.875, 0.875, 0.1282], ["In", 0.0036, 0.9966, 0.0843], ["In", 0.2523, 0.2476, 0.0878], ["In", 0.9948, 0.5009, 0.0842], ["In", 0.2613, 0.7443, 0.0855], ["In", 0.4991, 0.9964, 0.0841], ["In", 0.7556, 0.2477, 0.0856], ["In", 0.5032, 0.5017, 0.0843], ["In", 0.7504, 0.7509, 0.0842], ["P", 0.1344, 0.3781, 0.0467], ["P", 0.3618, 0.1178, 0.0443], ["P", 0.1374, 0.8686, 0.0443], ["P", 0.3995, 0.6414, 0.0396], ["P", 0.6368, 0.3797, 0.0424], ["P", 0.884, 0.1306, 0.0426], ["P", 0.6265, 0.8735, 0.0411], ["P", 0.8697, 0.6243, 0.0375], ["In", 0.0419, 0.2373, 0.0022], ["In", 0.2473, 0.9892, 0.9945], ["In", 0.0277, 0.7309, 0.0028], ["In", 0.2709, 0.5018, 0.0087], ["In", 0.5022, 0.2454, 0.0107], ["In", 0.7473, 0.0133, 0.0021], ["In", 0.5357, 0.7474, 0.9852], ["In", 0.7247, 0.5203, 0.9932], ["O", 0.183, 0.1377, 0.448], ["O", 0.5373, 0.7127, 0.5281], ["O", 0.5304, 0.5822, 0.7949], ["O", 0.6243, 0.974, 0.921], ["O", 0.8333, 0.9873, 0.9474], ["O", 0.6116, 0.1191, 0.9835], ["O", 0.4596, 0.7889, 0.9324], ["Ta", 0.9663, 0.9102, 0.8394], ["O", 0.8391, 0.7125, 0.9077], ["Ta", 0.4182, 0.6051, 0.5344], ["O", 0.7448, 0.8289, 0.5478], ["O", 0.5254, 0.9119, 0.5939], ["O", 0.7189, 0.7718, 0.6261], ["O", 0.0187, 0.3758, 0.6139], ["Ta", 0.3144, 0.3087, 0.9417], ["Ta", 0.9762, 0.2479, 0.5827], ["Ta", 0.194, 0.8606, 0.8906], ["O", 0.5817, 0.1497, 0.4447], ["O", 0.9746, 0.1479, 0.9112], ["O", 0.8632, 0.2114, 0.625], ["Ta", 0.4286, 0.7399, 0.6643], ["O", 0.1569, 0.7286, 0.9183], ["O", 0.1246, 0.9162, 0.4639], ["O", 0.3954, 0.0148, 0.9049], ["O", 0.0815, 0.2963, 0.5412], ["O", 0.1052, 0.6928, 0.6084], ["O", 0.3258, 0.3155, 0.8851], ["O", 0.1773, 0.6987, 0.7823], ["Ta", 0.5686, 0.4449, 0.6721], ["O", 0.3375, 0.902, 0.4475], ["O", 0.1405, 0.6095, 0.9819], ["O", 0.1918, 0.2349, 0.9592], ["Ta", 0.4113, 0.0325, 0.8527], ["O", 0.9649, 0.5648, 0.6595], ["Ta", 0.8039, 0.6469, 0.6417], ["O", 0.1105, 0.8199, 0.5397], ["O", 0.5254, 0.1522, 0.8619], ["O", 0.486, 0.6086, 0.8827], ["Ta", 0.0468, 0.533, 0.6111], ["Ta", 0.2305, 0.6451, 0.7357], ["O", 0.955, 0.3354, 0.9625], ["O", 0.0737, 0.1263, 0.591], ["O", 0.9961, 0.8482, 0.9607], ["O", 0.8546, 0.7193, 0.6879], ["O", 0.4867, 0.9015, 0.8404], ["O", 0.4964, 0.6013, 0.6658], ["O", 0.7386, 0.5722, 0.5309], ["O", 0.6993, 0.7918, 0.9619], ["O", 0.6506, 0.6311, 0.4588], ["Ta", 0.4643, 0.4648, 0.7763], ["Ta", 0.5985, 0.5164, 0.9069], ["O", 0.3331, 0.2584, 0.509], ["O", 0.1079, 0.5103, 0.8124], ["O", 0.5398, 0.3777, 0.8904], ["Ta", 0.9763, 0.3059, 0.9106], ["O", 0.2893, 0.307, 0.5819], ["O", 0.2033, 0.946, 0.937], ["O", 0.4334, 0.5378, 0.4874], ["O", 0.6629, 0.2317, 0.5797], ["O", 0.1897, 0.9244, 0.5979], ["Ta", 0.2458, 0.0228, 0.4764], ["O", 0.3202, 0.7884, 0.8687], ["Ta", 0.6865, 0.7152, 0.5094], ["O", 0.1821, 0.406, 0.4743], ["O", 0.2198, 0.5486, 0.877], ["O", 0.9537, 0.9472, 0.5169], ["Ta", 0.4758, 0.2274, 0.4801], ["O", 0.6402, 0.7863, 0.8806], ["O", 0.3881, 0.3673, 0.9885], ["Ta", 0.1954, 0.4182, 0.8428], ["Ta", 0.029, 0.6677, 0.8084], ["Ta", 0.2192, 0.3568, 0.5248], ["Ta", 0.8898, 0.5168, 0.5333], ["O", 0.1459, 0.2748, 0.8211], ["O", 0.4355, 0.196, 0.9466], ["O", 0.537, 0.3376, 0.8047], ["Ta", 0.4783, 0.7686, 0.881], ["O", 0.6508, 0.3116, 0.6582], ["O", 0.9114, 0.6926, 0.5108], ["O", 0.3393, 0.7466, 0.6196], ["O", 0.0664, 0.0658, 0.9839], ["O", 0.0419, 0.5274, 0.5557], ["O", 0.4353, 0.396, 0.6457], ["Ta", 0.8522, 0.5604, 0.8909], ["O", 0.8828, 0.1487, 0.5501], ["O", 0.1115, 0.6859, 0.4621], ["O", 0.4066, 0.0755, 0.4794], ["O", 0.3328, 0.7423, 0.7064], ["O", 0.3498, 0.1687, 0.8243], ["O", 0.1873, 0.0408, 0.5258], ["O", 0.1265, 0.5461, 0.7135], ["Ta", 0.7076, 0.1852, 0.6277], ["Ta", 0.0737, 0.9824, 0.5642], ["Ta", 0.9923, 0.6511, 0.7088], ["O", 0.751, 0.494, 0.9348], ["O", 0.7148, 0.8317, 0.4747], ["O", 0.2806, 0.4936, 0.5466], ["Ta", 0.2137, 0.7737, 0.5831], ["O", 0.8353, 0.9205, 0.8686], ["O", 0.7941, 0.2657, 0.478], ["O", 0.2466, 0.9927, 0.8476], ["O", 0.0868, 0.791, 0.8473], ["O", 0.9318, 0.6004, 0.8449], ["O", 0.2094, 0.5051, 0.6235], ["O", 0.0466, 0.9479, 0.8892], ["Ta", 0.6315, 0.9196, 0.6282], ["O", 0.5423, 0.4344, 0.7243], ["O", 0.8711, 0.3854, 0.8819], ["O", 0.3064, 0.7174, 0.5413], ["O", 0.7406, 0.0191, 0.5983], ["O", 0.7029, 0.5357, 0.6574], ["O", 0.9342, 0.8043, 0.7999], ["O", 0.9242, 0.8382, 0.4457], ["O", 0.2579, 0.4664, 0.9462], ["O", 0.205, 0.096, 0.7647], ["O", 0.4298, 0.955, 0.9816], ["O", 0.9563, 0.6213, 0.7607], ["Ta", 0.4565, 0.2912, 0.8488], ["O", 0.9921, 0.5403, 0.9219], ["Ta", 0.3388, 0.4365, 0.603], ["O", 0.1119, 0.3653, 0.891], ["Ta", 0.178, 0.1183, 0.813], ["O", 0.3468, 0.4153, 0.8187], ["O", 0.8792, 0.592, 0.5956], ["O", 0.4256, 0.3343, 0.4439], ["Ta", 0.7458, 0.8514, 0.9145], ["O", 0.5894, 0.2832, 0.5113], ["O", 0.7021, 0.5527, 0.8679], ["O", 0.9387, 0.939, 0.5877], ["Ta", 0.1459, 0.5713, 0.9251], ["Ta", 0.9962, 0.9944, 0.9412], ["O", 0.0275, 0.0417, 0.8177], ["Ta", 0.7467, 0.23, 0.5271], ["O", 0.3376, 0.535, 0.7488], ["Ta", 0.0102, 0.798, 0.4907], ["O", 0.5708, 0.5762, 0.9605], ["O", 0.4641, 0.5251, 0.5796], ["O", 0.5381, 0.8489, 0.6708], ["O", 0.102, 0.7566, 0.7101], ["Ta", 0.5065, 0.0444, 0.9469], ["O", 0.6281, 0.0674, 0.6549], ["O", 0.8524, 0.3616, 0.5508], ["Ta", 0.8121, 0.9704, 0.55], ["O", 0.9322, 0.4809, 0.4841], ["O", 0.716, 0.071, 0.5199]]}, "structure_after_r2scan": {"lattice_angstrom": [[11.81, 0.0, 0.0], [0.0, 11.81, 0.0], [0.0, 0.0, 34.547]], "sites_fractional": [["In", 0.0178, 0.9873, 0.4231], ["In", 0.2446, 0.2652, 0.427], ["In", 0.0453, 0.5038, 0.4426], ["In", 0.2339, 0.7602, 0.4268], ["In", 0.483, 0.9809, 0.425], ["In", 0.7259, 0.2326, 0.4234], ["In", 0.4943, 0.4998, 0.4333], ["In", 0.7778, 0.7642, 0.4213], ["P", 0.12, 0.3851, 0.3848], ["P", 0.3693, 0.1267, 0.3838], ["P", 0.1256, 0.8699, 0.3759], ["P", 0.3707, 0.6263, 0.3891], ["P", 0.6215, 0.3827, 0.3858], ["P", 0.877, 0.1204, 0.3879], ["P", 0.6258, 0.8741, 0.384], ["P", 0.889, 0.6112, 0.3895], ["In", 0.9984, 0.2504, 0.3427], ["In", 0.253, 0.0035, 0.34], ["In", 0.9915, 0.7395, 0.3411], ["In", 0.2533, 0.5037, 0.3422], ["In", 0.4992, 0.2508, 0.3429], ["In", 0.7502, 0.0008, 0.3414], ["In", 0.4964, 0.7463, 0.3426], ["In", 0.7545, 0.5032, 0.3438], ["P", 0.125, 0.125, 0.2991], ["P", 0.375, 0.375, 0.2991], ["P", 0.125, 0.625, 0.2991], ["P", 0.375, 0.875, 0.2991], ["P", 0.625, 0.125, 0.2991], ["P", 0.875, 0.375, 0.2991], ["P", 0.625, 0.625, 0.2991], ["P", 0.875, 0.875, 0.2991], ["In", 0.0, 0.0, 0.2564], ["In", 0.25, 0.25, 0.2564], ["In", 0.0, 0.5, 0.2564], ["In", 0.25, 0.75, 0.2564], ["In", 0.5, 0.0, 0.2564], ["In", 0.75, 0.25, 0.2564], ["In", 0.5, 0.5, 0.2564], ["In", 0.75, 0.75, 0.2564], ["P", 0.125, 0.375, 0.2137], ["P", 0.375, 0.125, 0.2137], ["P", 0.125, 0.875, 0.2137], ["P", 0.375, 0.625, 0.2137], ["P", 0.625, 0.375, 0.2137], ["P", 0.875, 0.125, 0.2137], ["P", 0.625, 0.875, 0.2137], ["P", 0.875, 0.625, 0.2137], ["In", 0.0, 0.25, 0.1709], ["In", 0.25, 0.0, 0.1709], ["In", 0.0, 0.75, 0.1709], ["In", 0.25, 0.5, 0.1709], ["In", 0.5, 0.25, 0.1709], ["In", 0.75, 0.0, 0.1709], ["In", 0.5, 0.75, 0.1709], ["In", 0.75, 0.5, 0.1709], ["P", 0.125, 0.125, 0.1282], ["P", 0.375, 0.375, 0.1282], ["P", 0.125, 0.625, 0.1282], ["P", 0.375, 0.875, 0.1282], ["P", 0.625, 0.125, 0.1282], ["P", 0.875, 0.375, 0.1282], ["P", 0.625, 0.625, 0.1282], ["P", 0.875, 0.875, 0.1282], ["In", 0.0029, 0.9956, 0.085], ["In", 0.249, 0.25, 0.0873], ["In", 0.993, 0.5016, 0.0835], ["In", 0.2573, 0.7463, 0.0852], ["In", 0.4967, 0.9974, 0.0846], ["In", 0.7545, 0.2499, 0.0859], ["In", 0.5021, 0.5016, 0.0845], ["In", 0.7506, 0.7506, 0.0841], ["P", 0.1279, 0.3753, 0.0452], ["P", 0.3554, 0.1142, 0.0444], ["P", 0.1268, 0.8633, 0.0429], ["P", 0.3947, 0.6402, 0.0398], ["P", 0.6339, 0.3787, 0.0424], ["P", 0.8842, 0.13, 0.0438], ["P", 0.6217, 0.8717, 0.0424], ["P", 0.8668, 0.6239, 0.0363], ["In", 0.038, 0.2282, 0.0009], ["In", 0.2441, 0.9789, 0.9953], ["In", 0.0207, 0.7286, 0.9974], ["In", 0.2669, 0.4998, 0.0086], ["In", 0.4967, 0.2437, 0.0121], ["In", 0.7395, 0.0172, 0.0065], ["In", 0.5262, 0.7463, 0.9871], ["In", 0.7182, 0.5213, 0.9933], ["O", 0.1593, 0.0991, 0.4455], ["O", 0.5168, 0.6875, 0.5293], ["O", 0.5269, 0.571, 0.7892], ["O", 0.6172, 0.9639, 0.924], ["O", 0.8147, 0.9879, 0.9519], ["O", 0.6051, 0.1179, 0.985], ["O", 0.4576, 0.7808, 0.9328], ["Ta", 0.9688, 0.907, 0.8431], ["O", 0.8304, 0.7039, 0.9087], ["Ta", 0.3926, 0.5837, 0.5325], ["O", 0.7336, 0.8093, 0.5444], ["O", 0.5125, 0.8822, 0.5937], ["O", 0.7119, 0.7439, 0.6239], ["O", 0.004, 0.3511, 0.6163], ["Ta", 0.31, 0.3038, 0.9425], ["Ta", 0.9601, 0.2263, 0.5842], ["Ta", 0.1901, 0.8389, 0.8947], ["O", 0.5771, 0.1428, 0.443], ["O", 0.962, 0.1461, 0.9072], ["O", 0.8497, 0.1849, 0.626], ["Ta", 0.4194, 0.7133, 0.6638], ["O", 0.1289, 0.7076, 0.9154], ["O", 0.1416, 0.8855, 0.4705], ["O", 0.3899, 0.0152, 0.9062], ["O", 0.0675, 0.2734, 0.5416], ["O", 0.098, 0.6654, 0.6127], ["O", 0.317, 0.3129, 0.886], ["O", 0.1659, 0.6959, 0.7812], ["Ta", 0.5545, 0.4156, 0.6703], ["O", 0.3374, 0.8927, 0.4473], ["O", 0.1329, 0.6008, 0.9801], ["O", 0.1832, 0.2336, 0.9588], ["Ta", 0.4052, 0.0277, 0.8538], ["O", 0.9523, 0.5424, 0.6601], ["Ta", 0.7925, 0.6181, 0.6413], ["O", 0.0959, 0.8004, 0.5436], ["O", 0.5205, 0.1491, 0.8621], ["O", 0.4825, 0.6049, 0.8815], ["Ta", 0.0365, 0.5069, 0.6118], ["Ta", 0.2171, 0.6307, 0.736], ["O", 0.9389, 0.3204, 0.9625], ["O", 0.0608, 0.1083, 0.5928], ["O", 0.9806, 0.8446, 0.9551], ["O", 0.8371, 0.6931, 0.6878], ["O", 0.4837, 0.8974, 0.8421], ["O", 0.4784, 0.5705, 0.6644], ["O", 0.7377, 0.5615, 0.5307], ["O", 0.6963, 0.7775, 0.965], ["O", 0.6185, 0.5938, 0.4635], ["Ta", 0.4567, 0.4516, 0.7746], ["Ta", 0.5895, 0.5116, 0.9078], ["O", 0.2959, 0.208, 0.496], ["O", 0.1051, 0.5084, 0.8126], ["O", 0.5295, 0.3724, 0.8924], ["Ta", 0.9671, 0.3035, 0.9106], ["O", 0.2927, 0.2706, 0.5734], ["O", 0.2266, 0.9019, 0.9415], ["O", 0.3949, 0.5343, 0.4831], ["O", 0.6505, 0.2093, 0.5805], ["O", 0.1718, 0.9027, 0.6018], ["Ta", 0.2485, 0.0113, 0.4798], ["O", 0.317, 0.7786, 0.8701], ["Ta", 0.6606, 0.684, 0.5059], ["O", 0.1648, 0.3813, 0.4738], ["O", 0.2214, 0.544, 0.8776], ["O", 0.9493, 0.9325, 0.5179], ["Ta", 0.4701, 0.206, 0.4781], ["O", 0.6396, 0.7848, 0.8825], ["O", 0.3818, 0.3629, 0.9899], ["Ta", 0.1926, 0.4183, 0.844], ["Ta", 0.0205, 0.665, 0.8093], ["Ta", 0.2046, 0.3209, 0.5224], ["Ta", 0.8861, 0.4987, 0.5322], ["O", 0.1328, 0.2694, 0.8298], ["O", 0.4292, 0.1914, 0.9485], ["O", 0.5314, 0.3329, 0.8058], ["Ta", 0.477, 0.7645, 0.8815], ["O", 0.6374, 0.2808, 0.659], ["O", 0.9252, 0.667, 0.5108], ["O", 0.3308, 0.7268, 0.6193], ["O", 0.0572, 0.0571, 0.9771], ["O", 0.0351, 0.5029, 0.5567], ["O", 0.4271, 0.3639, 0.6413], ["Ta", 0.8439, 0.5531, 0.8918], ["O", 0.8701, 0.1307, 0.5501], ["O", 0.1059, 0.668, 0.4606], ["O", 0.4157, 0.0485, 0.4822], ["O", 0.3197, 0.7217, 0.7052], ["O", 0.3428, 0.1679, 0.826], ["O", 0.1806, 0.0194, 0.5283], ["O", 0.111, 0.5297, 0.7156], ["Ta", 0.6946, 0.1558, 0.6278], ["Ta", 0.0625, 0.9633, 0.5661], ["Ta", 0.9777, 0.6333, 0.7095], ["O", 0.7419, 0.4873, 0.9353], ["O", 0.7029, 0.8013, 0.4724], ["O", 0.2657, 0.4597, 0.5431], ["Ta", 0.199, 0.7528, 0.5863], ["O", 0.854, 0.9227, 0.8812], ["O", 0.7756, 0.2545, 0.4794], ["O", 0.2463, 0.9881, 0.8458], ["O", 0.0847, 0.7871, 0.8467], ["O", 0.9342, 0.5929, 0.8478], ["O", 0.201, 0.468, 0.6197], ["O", 0.0642, 0.9511, 0.8909], ["Ta", 0.6223, 0.8901, 0.6264], ["O", 0.5244, 0.4089, 0.7226], ["O", 0.8618, 0.378, 0.8815], ["O", 0.2825, 0.693, 0.5427], ["O", 0.7258, 0.9952, 0.5963], ["O", 0.6878, 0.5071, 0.6555], ["O", 0.9202, 0.8013, 0.8057], ["O", 0.9288, 0.8426, 0.4479], ["O", 0.257, 0.4623, 0.9468], ["O", 0.1936, 0.1093, 0.7662], ["O", 0.4295, 0.947, 0.9835], ["O", 0.9434, 0.6191, 0.7627], ["Ta", 0.45, 0.2869, 0.8499], ["O", 0.973, 0.528, 0.9272], ["Ta", 0.3305, 0.4016, 0.5983], ["O", 0.1034, 0.3824, 0.8956], ["Ta", 0.1726, 0.1179, 0.8153], ["O", 0.3404, 0.4078, 0.8187], ["O", 0.8729, 0.5657, 0.5957], ["O", 0.4177, 0.3267, 0.4472], ["Ta", 0.742, 0.843, 0.9191], ["O", 0.5702, 0.261, 0.5138], ["O", 0.6953, 0.545, 0.8686], ["O", 0.9247, 0.9213, 0.5881], ["Ta", 0.1317, 0.5488, 0.9247], ["Ta", 0.9718, 0.9936, 0.9371], ["O", 0.0235, 0.0359, 0.8191], ["Ta", 0.7336, 0.2114, 0.5283], ["O", 0.3228, 0.5218, 0.7505], ["Ta", 0.0131, 0.7817, 0.4912], ["O", 0.5622, 0.5714, 0.9608], ["O", 0.4473, 0.4984, 0.5763], ["O", 0.534, 0.8168, 0.6698], ["O", 0.0839, 0.741, 0.7085], ["Ta", 0.5018, 0.0393, 0.9488], ["O", 0.6179, 0.0358, 0.6545], ["O", 0.8414, 0.3434, 0.5513], ["Ta", 0.8018, 0.9473, 0.5482], ["O", 0.9236, 0.4579, 0.483], ["O", 0.707, 0.0528, 0.5186]]}, "definitions": "The barrier for holes is the channel's valence edge less the insulator's, and that for electrons is the insulator's conduction edge less the channel's. By our own rule, the glass's valence edge passes over one filled level for every 20 anions, which in oxides usually puts it 0.2 to 0.7 eV under the highest, and with nitrogen can put it further. Its conduction edge passes over up to as many empty levels that are spread over fewer than ten atoms.", "run_times": ["r²SCAN and HSE06 on the channel's crystal in our DFT code (8 atoms): 28 s on 16 vCPUs (AMD EPYC).", "melt, quench and vibrations of the glass with PET-MAD, 6 runs (98 atoms): 900 to 1,981 s each on 4 vCPUs (AMD EPYC, Intel Xeon).", "r²SCAN relaxation of the glass in our DFT code, 6 runs (98 atoms): 135 to 507 s each on 16 vCPUs (AMD EPYC, Intel Xeon).", "levels of the glass in our DFT code, once with HSE06 and twice with dielectric-dependent PBE0, 6 runs (98 atoms): 205 to 414 s each on 16 vCPUs (AMD EPYC).", "melt and quench of the insulator on the channel with PET-MAD, 10 runs (233 atoms): 892 to 2,651 s each on 16 vCPUs (AMD EPYC, Intel Xeon).", "r²SCAN relaxation of the stack in our DFT code, 10 runs (233 atoms): 179 to 417 s each on 16 vCPUs (AMD EPYC, Intel Xeon)."]}